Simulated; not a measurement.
{"formula": "Ca2Nb2O7", "space_group": "C2/m", "property": "electronic permittivity and Born charges", "method": {"name": "HSE06 perturbation theory, with the ions held, on the structure from r²SCAN", "program": "dft", "known_error": "In our tests of HSE06 on 19 crystals without moments, the electronic permittivity was typically 2% from the measured one, and at worst 35% too low."}, "notes": ["The indices and the reflectance, at normal incidence, hold well below the gap and above the vibrations, and the polarisability is by Clausius and Mossotti's relation. A single permittivity is a mean over directions, and the single index and the reflectance follow from the mean electronic permittivity. The principal indices are listed lowest first, and the birefringence is their spread.", "Tensors have x along a and y in the plane of a and b, and a Born tensor is that of the atom at its site's listed position, with a row for each direction of the field. An element's sites are numbered in the structure's order.", "The structure's stability wasn't tested in HSE06.", "The remaining notes are on the crystal's structure and ground state.", "In a wide-gap oxide of Ti, V, Nb, Ta, Mo or W, the gap in r²SCAN is typically 0 to 15% below the measured edge of absorption, by our tests."], "values": {"electronic_permittivity": 3.21, "refractive_index": 1.79, "principal_refractive_indices": [1.76, 1.762, 1.848], "birefringence": 0.088, "reflectance_below_the_gap": 0.08, "electronic_polarisability_Å3_per_formula_unit": 17.8, "electronic_permittivity_tensor": [[3.41, 0, -0.03], [0, 3.1, 0], [-0.03, 0, 3.1]], "born_charges_e": [{"site": "Ca", "mean": 2.6, "tensor": [[2.34, 0, 0], [0, 2.66, 0], [-0.1, 0, 2.79]]}, {"site": "Nb", "mean": 4.99, "tensor": [[6.39, 0, -0.25], [0, 4.34, 0], [-0.08, 0, 4.24]]}, {"site": "O1", "mean": -2.69, "tensor": [[-6.05, 0, 1.59], [0, -0.77, 0], [1.52, 0, -1.25]]}, {"site": "O2", "mean": -2.18, "tensor": [[-2.63, 0, -0.88], [0, -1.14, 0], [-0.66, 0, -2.78]]}, {"site": "O3", "mean": -2.03, "tensor": [[-1.54, 0.05, 0.17], [0.11, -2.74, 1.3], [0.04, 1.32, -1.81]]}]}, "measured": ["Measured on Ca2Nb2O7 (P21): refractive index 2.16 (single crystal, middle principal value).", "Measured on Ca2Nb2O7 (P21): refractive index 2.17 (single crystal, greatest principal value)."], "structure": {"cell": {"a": 6.793, "b": 9.64, "c": 5.471, "beta": 101.02}, "sites": [["Ca", "4g", 0, 0.312, 0], ["Nb", "4i", 0.2532, 0, 0.3938], ["O", "2c", 0, 0, 0.5], ["O", "4i", 0.4321, 0, 0.7093], ["O", "8j", 0.2298, 0.1592, 0.2078]], "relaxed_in": "r²SCAN", "starting_structure": "a calculated one from the Alexandria database"}, "ground_state": {"method": "r²SCAN", "program": "dft", "energy_above_hull_meV_per_atom": 30, "magnetic_order": "none"}, "notes_on_the_results": {"notes": ["The remaining notes are on the crystal's structure and ground state.", "The crystal lies 30 meV per atom above another structure of this formula, in space group Pna2_1."]}, "run_times": {"this_property": ["HSE06 single point (11 atoms, 16 k-points): 8 s on 16 vCPUs (AMD EPYC).", "HSE06 DFPT permittivity and Born charges with their ground state (11 atoms, 16 k-points, further k-points of its own for the field's response): 33 s on 16 vCPUs (AMD EPYC).", "Together these used 11 vCPU-minutes."]}}